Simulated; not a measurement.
{"formula": "Ge4Se3S", "space_group": "P-1", "property": "point defect", "of": {"defect": "interstitial H"}, "method": {"name": "DD-RSH-CAM supercell at one k-point, with the atoms relaxed from where r²SCAN+rVV10 left them after a search in PBEsol, and corrected for its size, with r²SCAN+rVV10's changes of energy in a larger supercell of 144 atoms", "program": "VASP 6.6.1, with our DFT code for the band gap and the permittivities, and pydefect 0.10.1 for the correction", "known_error": "Hydrogen's levels were 0.13 eV from measured ones on average in eight semiconductors; those tests had no larger supercell and no relaxation in the hybrid."}, "notes": ["Charges from +1 to −1 were calculated, in a supercell of 64 atoms whose images lie 11.8 Å apart. There, at one mean-value k-point, away from Γ, VASP relaxed 46 defect structures with PBEsol, and then, with r²SCAN+rVV10, the best at each charge that the defect held. A relaxation stops, often at its first step in the second functional, once it is predicted to gain under 4 meV more in the first or 8 meV in the second, and that gain is counted. One that runs out of steps may have up to 50 meV left. The size correction (after Kumagai and Oba) uses a static permittivity of 17 to 22 by axis.", "Only its likeliest places were calculated, so a lower one may have been missed. Only the nearest neighbours are listed, so longer bonds may be left out.", "The remaining notes are on the crystal's structure and ground state.", "The gap in r²SCAN+rVV10 is typically 20 to 30% too narrow, by our tests."], "values": {"host_band_gap_eV": 1.45, "stable_charges": [1, -1], "transition_levels": [{"charges": "+1/-1", "above_valence_band_eV": 0.87, "below_conduction_band_eV": 0.58}]}, "structure": {"cell": {"a": 5.877, "b": 5.877, "c": 11.481, "alpha": 101.78, "beta": 102.24, "gamma": 100.62}, "sites": [["Ge", "2i", 0.1279, 0.2457, 0.1247], ["Ge", "2i", 0.2415, 0.6162, 0.6207], ["Ge", "2i", 0.244, 0.8698, 0.3799], ["Ge", "2i", 0.3624, 0.255, 0.8678], ["Se", "2i", 0.2074, 0.6968, 0.1511], ["Se", "2i", 0.2975, 0.8065, 0.8499], ["Se", "2i", 0.3034, 0.2988, 0.3547], ["S", "2i", 0.1889, 0.2113, 0.6501]], "relaxed_in": "r²SCAN+rVV10", "starting_structure": "an ordered model of a disordered alloy, made by putting other elements into a structure from the Materials Project or the Crystallography Open Database and relaxing it with the learned potential PET-OMat"}, "ground_state": {"method": "r²SCAN+rVV10", "program": "our DFT code", "energy_above_hull_meV_per_atom": 31, "magnetic_order": "none"}, "notes_on_the_results": {"notes": ["VASP then relaxed the perfect cell and three of the defect's structures in DD-RSH-CAM, on the same lattice but without dispersion forces. The perfect cell's atoms moved by up to 0.03 Å, which gained 0.08 eV, and the defect's structures were given the same moves beforehand. The valence-band top is the perfect cell's highest level, moved by r²SCAN's step from its k-point to the true top. The gap of 1.45 eV is DD-RSH-CAM's by our DFT code on r²SCAN's structure, plus the 0.04 eV by which relaxing widened it at the cell's k-point. DD-RSH-CAM's share of exact exchange falls from 100% at short range to 8% at long range, which is the inverse of the crystal's electronic permittivity, and is half way between at 0.4 Å.", "With r²SCAN+rVV10, VASP also relaxed the states that are stable or nearly so in a larger supercell, of 144 atoms whose images lie 15.6 Å apart, and corrected them likewise. That changed their energies by 0.00 eV at +1, −0.09 eV at 0 and −0.05 eV at −1. DD-RSH-CAM wasn't run in that cell, and its energies at those charges are given the same changes.", "As the Fermi level rises through the gap, the defect's charge goes from +1 to −1. (+1/−1) lies 0.87 eV above the valence-band top and 0.58 eV below the conduction-band bottom. It takes more than one electron at once (negative U), and there the charge 0 lies 0.57 eV higher by a hydrogen-like estimate.", "Counting from the valence-band top, the study from r²SCAN+rVV10's energies, in HSE06's gap of 1.5 eV, has (+1/−1) at 0.75 eV. That puts (+1/−1) 0.70 eV below HSE06's conduction-band bottom.", "At a charge of +1, it has 1 S at 1.36 Å, and one Ge atom has moved 0.9 Å away from it. At a charge of −1, it has 2 Ge at 1.76 Å.", "The defect's own relaxation in DD-RSH-CAM gained 0.02 eV at +1, 0.02 eV at 0 and 0.02 eV at −1.", "From H₂ gas at 1000 K and 1 bar, whatever else that would form, H⁺ costs 0.72 eV with the Fermi level at the valence-band top."]}, "run_times": {"this_property": ["Our DFT code, r²SCAN DFPT permittivity and Born charges with their ground state (16 atoms, 84 k-points, 216-point k-mesh for the density and further k-points of its own for the field's response): 14 s on one H100 GPU.", "Our DFT code, RPA@r²SCAN dielectric matrix at one q-point with its ground state (16 atoms, 2 k-points, 1,537 empty bands, 150 eV screening cutoff): 32 s on 16 vCPUs (AMD EPYC).", "Our DFT code, DD-RSH-CAM single point (16 atoms, 60 k-points): 3.9 min on 32 vCPUs (AMD EPYC).", "Our DFT code, DD-RSH-CAM's screened stand-in single point with band energies (16 atoms, 60 k-points, bands at 9 k-points): 11 min on 32 vCPUs (Intel Xeon).", "Our DFT code, r²SCAN single point (16 atoms, 32 k-points): 13 s on 4 vCPUs (AMD EPYC).", "Our DFT code, r²SCAN single point (16 atoms, 140 k-points): 18 s on 16 vCPUs (AMD EPYC).", "Our DFT code, r²SCAN single point with band energies, 3 runs (16 atoms): from 8 s (60 k-points, bands at 4 k-points) to 20 s (32 k-points, bands at 133 k-points) on 16 vCPUs (AMD EPYC), summing to 41 s.", "Our DFT code, r²SCAN single point with band energies (16 atoms, 32 k-points, bands at 15 k-points): 17 s on 4 vCPUs (AMD EPYC).", "Our DFT code, HSE06 single point with band energies (16 atoms, 60 k-points, bands at 9 k-points): 6.8 min on 32 vCPUs (AMD EPYC).", "Our DFT code, r²SCAN DFPT Γ-point phonons, permittivity and Born charges with their ground state (16 atoms, 84 k-points, 216-point k-mesh for the density and further k-points of its own for the field's response): 7.6 min on 16 vCPUs (AMD EPYC).", "pydefect, finite-size charge corrections, 50 runs: 2 to 3 s each on 4 vCPUs (AMD EPYC), summing to 2.3 min.", "Its runs, timed or not, include those on the perfect crystal, and the semilocal search for the defect's structures."]}}